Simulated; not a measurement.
{"formula": "InF3", "space_group": "R-3c", "property": "point defect", "of": {"defect": "Zn on In's site"}, "method": {"name": "DD-RSH-CAM supercell at one k-point, with the atoms held where r²SCAN left them after a search in PBEsol, and corrected for its size", "program": "VASP 6.6.1, with our DFT code for the band gap and the permittivities, and pydefect 0.10.1 for the correction", "known_error": "Four deep acceptors' levels were 0.4 to 1.2 eV deeper than measured."}, "notes": ["Charges from +1 to −1 were calculated, in a supercell of 64 atoms whose images lie 10.6 Å apart. There, at one mean-value k-point, away from Γ, VASP relaxed ten defect structures with PBEsol, and then, with r²SCAN, the best at each charge that the defect held. A relaxation stops, often at its first step in the second functional, once it is predicted to gain under 4 meV more in the first or 8 meV in the second, and that gain is counted. One that runs out of steps may have up to 50 meV left. The size correction (after Kumagai and Oba) uses a static permittivity of 5.8 to 6.5 by axis.", "Only the nearest neighbours are listed, so longer bonds may be left out.", "In our tests on seven alkali halides, DD-RSH-CAM's gap was within 0.45 eV of the measured one in five, and 0.8 and 1.3 eV too wide in the two fluorides. So this gap may be too wide, and levels may lie nearer one edge or both than is given.", "The remaining notes are on the crystal's structure and ground state.", "The gap of a halide in r²SCAN is typically 25 to 35% too narrow, by our tests."], "values": {"host_band_gap_eV": 10.41, "stable_charges": [0, -1], "further_charges_may_be_stable": true, "transition_levels": [{"charges": "0/-1", "above_valence_band_eV": 3.46, "below_conduction_band_eV": 6.94}]}, "structure": {"cell": {"a": 5.294, "c": 14.604}, "sites": [["In", "6b", 0, 0, 0], ["F", "18e", 0.3667, 0, 0.25]], "relaxed_in": "r²SCAN", "starting_structure": "a measured one from the Crystallography Open Database"}, "ground_state": {"method": "r²SCAN", "program": "our DFT code", "energy_above_hull_meV_per_atom": 0, "magnetic_order": "none"}, "notes_on_the_results": {"notes": ["VASP then ran DD-RSH-CAM on three of the defect's structures and on the perfect cell, with the atoms held. Those are the states that were stable in r²SCAN or might become so, and the hybrid hasn't tested any other charge. The valence-band top is the perfect cell's highest level, moved by r²SCAN's step from its k-point to the true top, and the gap of 10.4 eV is DD-RSH-CAM's by our DFT code. DD-RSH-CAM's share of exact exchange falls from 100% at short range to 45% at long range, which is the inverse of the crystal's electronic permittivity, and is half way between at 0.3 Å.", "As the Fermi level rises through the gap, the defect's charge goes from 0 to −1. (0/−1) lies 3.46 eV above the valence-band top and 6.94 eV below the conduction-band bottom. No positive state was found to be stable in the gap (but no starting structure put a second hole into the first one's distortion).", "Counting from the valence-band top, the study from r²SCAN's energies, in HSE06's gap of 6.5 eV, has (0/−1) at 3.46 eV. That puts (0/−1) 2.99 eV below HSE06's conduction-band bottom. That study's energy at a charge of 0 isn't plain r²SCAN's, whose self-interaction tends to spread a carrier. The trapped hole's energy is taken from its orbital, as calculated in the same structure without that carrier.", "At a charge of −1, it has 6 F at 2.02 Å, where In had 6 F at 2.08 Å. At a charge of 0, with one unpaired electron and 46% of the atoms' spin on one Zn, it has 6 F at 1.88 to 2.03 Å, where In had 6 F at 2.08 Å.", "With self-interaction taken out, the study in r²SCAN traps a hole 3.46 eV from the valence-band top, at a charge of 0. Methods can differ by half an eV or more on such a carrier, even on one structure."]}, "run_times": {"this_property": ["Our DFT code, r²SCAN DFPT permittivity and Born charges with their ground state (8 atoms, 108 k-points, further k-points of its own for the field's response): 12 s on 4 vCPUs (AMD EPYC).", "Our DFT code, RPA@r²SCAN dielectric matrix at one q-point with its ground state (8 atoms, 4 k-points, 1,061 empty bands, 150 eV screening cutoff): 10 s on 16 vCPUs (AMD EPYC).", "Our DFT code, DD-RSH-CAM single point (8 atoms, 50 k-points): 16 s on 16 vCPUs (AMD EPYC).", "Our DFT code, DD-RSH-CAM's screened stand-in single point with band energies (8 atoms, 50 k-points, bands at 2 k-points): 17 s on 16 vCPUs (AMD EPYC).", "Our DFT code, r²SCAN single point (8 atoms, 108 k-points): 9 s on 4 vCPUs (Intel Xeon Platinum 8375C).", "Our DFT code, HSE06 single point with band energies (8 atoms, 50 k-points, bands at 2 k-points): 12 s on 16 vCPUs (AMD EPYC).", "Our DFT code, r²SCAN single point with band energies (8 atoms, 196 k-points, bands at 4 k-points): 7 s on 4 vCPUs (AMD EPYC).", "Our DFT code, r²SCAN DFPT Γ-point phonons, permittivity and Born charges with their ground state (8 atoms, 108 k-points, further k-points of its own for the field's response): 16 s on 16 vCPUs (AMD EPYC).", "pydefect, finite-size charge corrections, 17 runs: 2 to 3 s each on 4 vCPUs (AMD EPYC), summing to 45 s.", "Its runs, timed or not, include those on the perfect crystal, and the semilocal search for the defect's structures."]}}